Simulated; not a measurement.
{"formula": "C4H10BaN8O6", "space_group": "P-1", "property": "electric field gradients and quadrupole couplings", "method": {"name": "r²SCAN+rVV10", "program": "dft", "known_error": "In our tests on 74 crystals, 83 quadrupole couplings of various elements lay typically 10% from the measured ones, and within 25% four times in five, though small ones can be far off."}, "notes": ["The gradients are for atoms at rest. Vzz is the tensor's principal value of largest size. A coupling is the size of eQVzz/h, for the isotope's tabulated quadrupole moment Q (Stone, IAEA, INDC(NDS)-0833, 2021). A site's number counts its element's sites in the structure's order.", "Our tests had no ²H, and no ¹⁴N in a molecule. Where water or a CH₃, NH₃ or NH₄ group turns, a measured coupling is an average, and can be far smaller.", "The remaining notes are on the crystal's structure and ground state.", "The gap in r²SCAN+rVV10 is typically 20 to 30% too narrow, by our tests."], "caution": "Some of these results are doubtful; see the notes after them.", "values": {"sites": {"Ba": {"Vzz_1e21_V_per_m2": -7.75, "asymmetry": 0.33, "isotope": "137Ba", "quadrupole_coupling_size_MHz": 44.2, "highest_NQR_line_MHz": 22.5}, "C1": {"Vzz_1e21_V_per_m2": -2.2, "asymmetry": 0.7}, "C2": {"Vzz_1e21_V_per_m2": -2.32, "asymmetry": 0.17}, "C3": {"Vzz_1e21_V_per_m2": -2.3, "asymmetry": 0.66}, "C4": {"Vzz_1e21_V_per_m2": -2.01, "asymmetry": 0.41}, "O1": {"Vzz_1e21_V_per_m2": -13.7, "asymmetry": 0.8, "isotope": "17O", "quadrupole_coupling_size_MHz": 8.5, "highest_NQR_line_MHz": 2.32}, "O2": {"Vzz_1e21_V_per_m2": -12.7, "asymmetry": 0.87, "isotope": "17O", "quadrupole_coupling_size_MHz": 7.86, "highest_NQR_line_MHz": 2.13}, "O3": {"Vzz_1e21_V_per_m2": 12.0, "asymmetry": 0.8, "isotope": "17O", "quadrupole_coupling_size_MHz": 7.45, "highest_NQR_line_MHz": 2.04}, "O4": {"Vzz_1e21_V_per_m2": 12.6, "asymmetry": 0.66, "isotope": "17O", "quadrupole_coupling_size_MHz": 7.82, "highest_NQR_line_MHz": 2.19}, "O5": {"Vzz_1e21_V_per_m2": -14.3, "asymmetry": 0.81, "isotope": "17O", "quadrupole_coupling_size_MHz": 8.85, "highest_NQR_line_MHz": 2.42}, "O6": {"Vzz_1e21_V_per_m2": -12.4, "asymmetry": 0.89, "isotope": "17O", "quadrupole_coupling_size_MHz": 7.68, "highest_NQR_line_MHz": 2.07}, "N1": {"Vzz_1e21_V_per_m2": 8.33, "asymmetry": 0.43, "Vzz_axis": "at 50° to its shortest bond (to C)", "isotope": "14N", "quadrupole_coupling_size_MHz": 4.12, "highest_NQR_line_MHz": 3.53}, "N2": {"Vzz_1e21_V_per_m2": -8.54, "asymmetry": 0.39, "Vzz_axis": "at 41° to its shortest bond (to C)", "isotope": "14N", "quadrupole_coupling_size_MHz": 4.22, "highest_NQR_line_MHz": 3.58}, "N3": {"Vzz_1e21_V_per_m2": -7.44, "asymmetry": 0.82, "Vzz_axis": "at 90° to its shortest bond (to N)", "isotope": "14N", "quadrupole_coupling_size_MHz": 3.68, "highest_NQR_line_MHz": 3.51}, "N4": {"Vzz_1e21_V_per_m2": -9.21, "asymmetry": 0.57, "Vzz_axis": "at 44° to its shortest bond (to N)", "isotope": "14N", "quadrupole_coupling_size_MHz": 4.55, "highest_NQR_line_MHz": 4.06}, "N5": {"Vzz_1e21_V_per_m2": -9.62, "asymmetry": 0.37, "Vzz_axis": "at 45° to its shortest bond (to N)", "isotope": "14N", "quadrupole_coupling_size_MHz": 4.76, "highest_NQR_line_MHz": 4.01}, "N6": {"Vzz_1e21_V_per_m2": -8.55, "asymmetry": 0.48, "Vzz_axis": "at 40° to its shortest bond (to C)", "isotope": "14N", "quadrupole_coupling_size_MHz": 4.23, "highest_NQR_line_MHz": 3.68}, "N7": {"Vzz_1e21_V_per_m2": 8.02, "asymmetry": 0.35, "Vzz_axis": "at 50° to its shortest bond (to C)", "isotope": "14N", "quadrupole_coupling_size_MHz": 3.96, "highest_NQR_line_MHz": 3.32}, "N8": {"Vzz_1e21_V_per_m2": -7.47, "asymmetry": 0.75, "Vzz_axis": "at 90° to its shortest bond (to N)", "isotope": "14N", "quadrupole_coupling_size_MHz": 3.69, "highest_NQR_line_MHz": 3.46}, "H1": {"Vzz_1e21_V_per_m2": 2.88, "asymmetry": 0.1, "isotope": "2H", "quadrupole_coupling_size_MHz": 0.199, "highest_NQR_line_MHz": 0.154}, "H2": {"Vzz_1e21_V_per_m2": 3.64, "asymmetry": 0.12, "isotope": "2H", "quadrupole_coupling_size_MHz": 0.252, "highest_NQR_line_MHz": 0.197}, "H3": {"Vzz_1e21_V_per_m2": 3.66, "asymmetry": 0.13, "isotope": "2H", "quadrupole_coupling_size_MHz": 0.253, "highest_NQR_line_MHz": 0.198}, "H4": {"Vzz_1e21_V_per_m2": 3.28, "asymmetry": 0.11, "isotope": "2H", "quadrupole_coupling_size_MHz": 0.227, "highest_NQR_line_MHz": 0.176}, "H5": {"Vzz_1e21_V_per_m2": 3.23, "asymmetry": 0.12, "isotope": "2H", "quadrupole_coupling_size_MHz": 0.223, "highest_NQR_line_MHz": 0.174}, "H6": {"Vzz_1e21_V_per_m2": 3.66, "asymmetry": 0.14, "isotope": "2H", "quadrupole_coupling_size_MHz": 0.253, "highest_NQR_line_MHz": 0.198}, "H7": {"Vzz_1e21_V_per_m2": 2.89, "asymmetry": 0.1, "isotope": "2H", "quadrupole_coupling_size_MHz": 0.2, "highest_NQR_line_MHz": 0.155}, "H8": {"Vzz_1e21_V_per_m2": 3.21, "asymmetry": 0.11, "isotope": "2H", "quadrupole_coupling_size_MHz": 0.222, "highest_NQR_line_MHz": 0.172}, "H9": {"Vzz_1e21_V_per_m2": 3.28, "asymmetry": 0.11, "isotope": "2H", "quadrupole_coupling_size_MHz": 0.226, "highest_NQR_line_MHz": 0.176}, "H10": {"Vzz_1e21_V_per_m2": 3.78, "asymmetry": 0.12, "isotope": "2H", "quadrupole_coupling_size_MHz": 0.261, "highest_NQR_line_MHz": 0.204}}}, "structure": {"cell": {"a": 7.588, "b": 7.676, "c": 12.245, "alpha": 62.3, "beta": 76.57, "gamma": 64.36}, "sites": [["Ba", "2i", 0.1937, 0.2068, 0.4752], ["C", "2i", 0.0321, 0.7005, 0.0495], ["C", "2i", 0.0771, 0.2302, 0.7824], ["C", "2i", 0.4105, 0.3711, 0.9101], ["C", "2i", 0.4599, 0.7032, 0.2532], ["O", "2i", 0.0001, 0.8954, 0.6536], ["O", "2i", 0.1878, 0.5448, 0.5143], ["O", "2i", 0.1831, 0.1363, 0.7167], ["O", "2i", 0.3426, 0.7923, 0.3196], ["O", "2i", 0.4459, 0.1826, 0.276], ["O", "2i", 0.4403, 0.8061, 0.5104], ["N", "2i", 0.0839, 0.5913, 0.2443], ["N", "2i", 0.1485, 0.5531, 0.1387], ["N", "2i", 0.1132, 0.1574, 0.908], ["N", "2i", 0.2776, 0.9464, 0.0725], ["N", "2i", 0.27, 0.9818, 0.9626], ["N", "2i", 0.2969, 0.5133, 0.8184], ["N", "2i", 0.3755, 0.4693, 0.7154], ["N", "2i", 0.435, 0.7709, 0.1287], ["H", "2i", 0.0451, 0.7127, 0.9568], ["H", "2i", 0.1085, 1.0199, 0.3087], ["H", "2i", 0.0849, 0.7796, 0.7209], ["H", "2i", 0.2513, 0.6289, 0.4425], ["H", "2i", 0.2494, 0.5113, 0.5879], ["H", "2i", 0.3739, 0.3016, 0.2041], ["H", "2i", 0.3885, 0.3616, 1.0026], ["H", "2i", 0.4131, 0.6898, 0.5837], ["H", "2i", 0.4246, 0.7922, 0.4377], ["H", "2i", 0.4315, 0.9045, 0.7511]], "relaxed_in": "r²SCAN+rVV10", "starting_structure": "a measured one from the Crystallography Open Database"}, "ground_state": {"method": "r²SCAN+rVV10", "program": "dft", "energy_above_hull_meV_per_atom": 249, "magnetic_order": "none"}, "notes_on_the_results": {"notes": ["By Löwdin's projections, N4's p orbital along the axis of Vzz holds 1.46 electrons, and the two across it 1.05 each on average; N5's p orbital along the axis of Vzz holds 1.47 electrons, and the two across it 1.05 each on average; N6's p orbital along the axis of Vzz holds 1.53 electrons, and the two across it 1.12 each on average. These counts move charge from anions to cations, so they compare only between sites with like neighbours, and to about 0.03 electron. In our tests such counts followed large changes of a gradient, but not always those of about 10%.", "Where the asymmetry is near 1, Vzz's sign and axis say little.", "The remaining notes are on the crystal's structure and ground state.", "The crystal's relaxation moved far from the starting structure."]}, "run_times": {"this_property": ["r²SCAN+rVV10 single point with electric field gradients (58 atoms, 75 k-points): 30 s on 16 vCPUs (AMD EPYC).", "r²SCAN+rVV10 single point (58 atoms, 75 k-points): 39 s on 16 vCPUs (AMD EPYC).", "Together these used 18 vCPU-minutes."]}}